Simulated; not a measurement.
{"formula": "RbCeSn2Cl8", "space_group": "C2/m", "property": "Bader charges", "method": {"name": "r²SCAN+U (U = 1 eV on Ce), with Bader's analysis of the density", "program": "our DFT code", "known_error": "In our tests on over 100 crystals, our DFT code's and VASP's mean charges of an element differed by 0.01 e in the median, and by about 0.3 e at most, in perchlorates, where our DFT code's match a calculation with all the electrons."}, "notes": ["A Bader charge is not an oxidation state: in a salt it's usually smaller, and in an alloy it also counts how the atoms share the space.", "Our own script averages the atoms' charges, and gives any maximum of the density on a bond between two like atoms of a non-metal or metalloid to those atoms.", "The values leave out spin–orbit coupling.", "The remaining notes are on the crystal's structure and ground state.", "In our tests on UO₂, CeO₂ and CeF₃, the gap in r²SCAN+U was about 1 to 3 eV too narrow (against the measured gaps in Chen and Kaltsoyannis, J. Phys. Chem. C 126, 11426, 2022; Lukens et al., Chemical Science, 2023; and Itoh et al., Journal of Luminescence, 2009).", "r²SCAN+U can choose the wrong magnetic order, or give one to a crystal that really has none."], "caution": "The crystal's structure or ground state is in some doubt; see the notes after the results.", "structure": {"cell": {"a": 9.497, "b": 9.334, "c": 9.435, "beta": 94.64}, "sites": [["Rb", "2a", 0, 0, 0], ["Ce", "2c", 0, 0, 0.5], ["Sn", "4i", 0.5011, 0, 0.7499], ["Cl", "4i", 0.2977, 0, 0.5404], ["Cl", "4i", 0.3229, 0, 0.9312], ["Cl", "8j", 0.0258, 0.1981, 0.2858]], "relaxed_in": "r²SCAN+U (U = 1 eV on Ce)", "starting_structure": "a calculated one from the Alexandria database"}, "values": {"mean_charges_e": {"Rb": 0.88, "Ce": 2.12, "Sn": 1.35, "Cl": -0.71}, "mean_basin_volumes_Å3": {"Rb": 28.1, "Ce": 20.6, "Sn": 26.5, "Cl": 35.5}}, "ground_state": {"method": "r²SCAN+U", "program": "our DFT code", "energy_above_hull_meV_per_atom": 63, "magnetic_order": "ferromagnetic", "kind_of_order_is_decided_in_this_method": false}, "notes_on_the_results": {"notes": ["The basins leave out 8% of the cell, where the density is under 0.001 electrons per bohr³.", "The remaining notes are on the crystal's structure and ground state.", "The magnetic order is undecided, since the lowest states are too close to rank with confidence."]}, "run_times": {"this_property": ["Our DFT code, r²SCAN+U single point with Bader charges (12 atoms, 96 k-points, spin-polarised): 44 s on 16 vCPUs (Intel Xeon)."]}}